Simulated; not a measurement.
{"formula": "LaInGa", "space_group": "P3m1", "property": "plasma frequency and Fermi velocity", "method": {"name": "r²SCAN", "program": "The DFT code and BoltzTraP2 26.3.1", "known_error": "In our tests on 28 metals, its plasma frequencies missed the measured ones by 13% in the median and were mostly too high, most of all in the magnets Fe and FeSn, at 1.7 and 2.6 times the measured."}, "notes": ["BoltzTraP2 interpolated the bands from 349 irreducible k-points. The sums over the Fermi surface are at 300 K, without spin–orbit coupling. The plasma frequency is Drude's, unscreened. All electrons are taken to have one mean free path λ, which isn't calculated. Correlations that make electrons heavier are left out."], "values": {"plasma_frequency_eV": 3.5, "rms_fermi_velocity_1e5_m_per_s": 5.09, "resistivity_times_mean_free_path_1e-16_ohm_m2": 21.1, "lowest_plasma_frequency_eV": 3.39, "highest_plasma_frequency_eV": 3.55, "resistivity_times_mean_free_path_along_best_axis_1e-16_ohm_m2": 20.4, "resistivity_times_mean_free_path_along_worst_axis_1e-16_ohm_m2": 22.5}, "structure": {"cell": {"a": 4.539, "c": 4.531}, "sites": [["La", "1a", 0, 0, 0], ["In", "1b", "1/3", "2/3", 0.4775], ["Ga", "1c", "2/3", "1/3", 0.5699]], "relaxed_in": "r²SCAN", "starting_structure": "a calculated one from the Alexandria database"}, "ground_state": {"method": "r²SCAN", "program": "dft", "energy_above_hull_meV_per_atom": 39, "magnetic_order": "none"}, "notes_on_the_results": {"notes": ["The plasma frequency is 3.55 eV in the ab plane and 3.39 along c, with a root mean square of 3.50. On their own k-mesh, these sums have 0.49 states per eV and atom at the Fermi level.", "The resistivity times λ is 20.4 × 10⁻¹⁶ Ω m² in the ab plane and 22.5 along c, with a harmonic mean of 21.1."]}, "run_times": {"this_property": ["r²SCAN single point with band energies, 3 runs (3 atoms, 675 k-points): from 11 s (bands at 116 k-points) to 19 s (bands at 320 k-points) on 4 vCPUs (AMD EPYC), summing to 44 s.", "BoltzTraP2, band interpolation and Boltzmann transport, 2 runs (3 atoms, 3 bands): 4 s (116 irreducible k-points) and 4 s (349 irreducible k-points) on 4 vCPUs (AMD EPYC).", "Together these used 3.5 vCPU-minutes."]}}